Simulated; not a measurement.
{"formula": "GdFeO3", "space_group": "Pnma", "property": "the optical frequencies, with the atoms that move in each", "method": {"name": "lattice dynamics at Γ, starting from the crystal as relaxed in PBE", "program": "our DFT code", "run_in": "PBE", "as_run": ["Our DFT code calculated the vibrations at Γ by perturbation theory in PBE, for the relaxed crystal, in its magnetic order and averaged over that order's domains."], "in_general": "The harmonic frequencies at the zone centre of the primitive cell are calculated in the ground state's own method and magnetic order, for a metal or an insulator. They leave out the longitudinal shift, anharmonicity and the rest of the zone, so they can't show that a crystal is stable. Against 15 or more crystals' measurements, r²SCAN's and HSE06's highest frequency was typically 2 or 3% off, more if soft. Our DFT code gives the force constants, or VASP the forces on displaced atoms, from which our own scripts take them. The scripts impose the crystal's symmetry and the acoustic sum rule, and find the modes."}, "notes": ["Our DFT code calculated the vibrations at Γ by perturbation theory in PBE, for the relaxed crystal, in its magnetic order and averaged over that order's domains."], "values": {"lowest_optical_vibration_at_Γ_in_cm⁻¹": 70, "highest_vibration_at_Γ_without_the_longitudinal_shift_in_cm⁻¹": 542}, "structure": {"cell": {"a": 5.678, "b": 7.693, "c": 5.351}, "sites": [["Gd", "4c", 0.0682, 0.25, 0.4817], ["Fe", "4a", 0, 0, 0], ["O", "4c", 0.4645, 0.25, 0.6059], ["O", "8d", 0.1963, 0.5547, 0.6961]], "relaxed_in": "PBE", "starting_structure": "a measured one from the Crystallography Open Database"}, "notes_on_the_results": {"notes": ["Optical vibrations at Γ in cm⁻¹, each with the element that has the largest share of its kinetic energy: 70 (82% Gd), 79 (76% Gd), 86 (72% Gd), 100 (98% Gd), 103 (97% Gd), 116 (96% Gd), 127 (91% Gd), 128 (62% Fe), 135 (88% Gd), 141 (56% O), 142 (64% Fe), 148 (98% Gd), 156 (79% Fe), 158 (91% Fe), 158 (36% Fe), 178 (54% Fe), 193 (56% O), 194 (71% O), 199 (80% Fe), 234 (93% O), 236 (91% O), 246 (70% Fe), 251 (61% Fe), 261 (92% Fe), 266 (75% Fe), 267 (47% Fe), 277 (98% O), 285 (92% O), 293 (96% O), 297 (71% O), 300 (99% O), 302 (61% O), 308 (58% Fe), 309 (86% O), 309 (99% O), 323 (98% O), 326 (100% O), 329 (100% O), 343 (98% O), 347 (86% O), 378 (88% O), 378 (98% O), 427 (100% O), 429 (97% O), 439 (99% O), 446 (99% O), 448 (100% O), 458 (99% O), 463 (98% O), 469 (97% O), 477 (99% O), 488 (87% O), 496 (98% O), 497 (100% O), 498 (98% O), 514 (100% O), 542 (100% O). In a polar crystal these are the transverse frequencies.", "Each element's frequency in cm⁻¹, if one of its atoms moved in every primitive cell, all in step, with the other atoms held, as a root mean square over sites and directions: Gd 134, Fe 221 and O 374. The root mean square of all the frequencies at Γ, with the three acoustic ones as zero, is 312 cm⁻¹."]}, "run_times": {"this_calculation": ["Our DFT code, PBE DFPT Γ-point phonons with their ground state (20 atoms, 180 k-points, spin-polarised): 2.7 h on 16 vCPUs (Intel Xeon)."]}}